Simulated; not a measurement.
{"property": "capture of carriers at a defect's level", "host": "monoclinic ZrO₂", "formula": "ZrO2", "space_group": "P2_1/c", "defect": "Ca on a site of Zr", "symbol": "Ca_Zr", "level": "(0/-1)", "series": ["Capture at the levels of Ca_Zr in monoclinic ZrO₂", "Capture at the (0/-1) level of Ca_Zr in monoclinic ZrO₂, alone and with a neighbouring defect", "Capture at the (0/-1) level of defects on a site of Zr in monoclinic ZrO₂", "Capture at the (0/-1) level of Ca on a cation's site, in several hosts"], "method": "Every value is calculated by DFT, and not measured, in our plane-wave PAW DFT code. Each is under its method's name: the screened hybrid HSE06; DD-r²SCAN, which is r²SCAN with a share of 1/ε∞ = 0.206 of unscreened exact exchange; the middle-range hybrid HISS; or plain r²SCAN, whose gap is too narrow. The cell has 144 sites, on r²SCAN's lattice, with one mean-value k-point and smooth cutoffs centred on 510 eV (HSE06 and HISS) and 540 eV (DD-r²SCAN and r²SCAN). Each charge's start came from a search of many sites, shapes and spins in r²SCAN and HSE06, on an earlier build. HSE06 relaxed those starts. To find two states that a downhill path joins, one charge's structure is then given the other charge and relaxed. Each method relaxed both states at those spins, and followed each along the line through the minima, with closed shells kept unpolarised. Lower electronic states were searched for at both minima's structures, and not at the other points. The points take a looser SCF tolerance than the default, which moved a test's energy by under 0.2 meV. Where the carrier leaves its orbital on the defect, the difference of the two curves is extended as a straight line. Levels have Kumagai and Oba's correction (Phys. Rev. B 89, 195205), and count from that method's own band edges. The ions beyond the cell are added, as a second vibration that a point charge displaces, to the relaxation energies, Huang–Rhys factors, light, barriers and cross-sections. Cross-sections follow Alkauskas, Yan and Van de Walle (Phys. Rev. B 90, 075202), on each method's anharmonic curves. All take HSE06's electron–phonon coupling with the bands within 26 meV of the edge, uncorrected for the cell's charge, and a point charge's Sommerfeld factor at HSE06's harmonic mean mass. That analysis is by our own code. There is no spin–orbit coupling, dispersion term, vibrational entropy or narrowing of the gap by vibrations.", "lab_check": {"result": "This kind missed most of the marks that were set before it was compared with measurements. Only its levels passed. The figures are HSE06's, mostly for Si, Ge and GaN, and no gate oxide or silicon nitride was checked.", "levels": "Passed in HSE06 and DD-r²SCAN, and missed in the other two. 55 of 57 were found, and missed by 0.13 eV on average (10% of the gap), and by up to 0.67. DD-r²SCAN's missed by 0.13, HISS's by 0.18 and r²SCAN's by 0.28. Differences within a host missed by 0.14 eV, which is 90% of their mean size, though those over 0.2 eV had the right sign in 93% of pairs. The only three in oxides (Ga₂O₃ and ZnO) were all about 0.4 eV too shallow (34 to 71% of their depth). HSE06's gaps of GaN and AlN are 8% too narrow, and the other hybrids' 5 to 16% too wide. Oxides' gaps may be further off.", "relaxation_energies": "Missed. 20 were too large by 0.17 eV on average (53% of the measured mean), as an offset and not a factor, and the other hybrids' were larger still. In GaN about 0.07 eV of that comes from how the measured ones are defined. Changes within a host were good to 28%, and those over 0.1 eV had the right sign in 96% of pairs. Ten phonon energies were 37% too low, largely as they leave out the ions beyond the cell.", "light": "Missed. All 16 energies were too low, by 0.45 eV on average (17%; DD-r²SCAN's missed by 12% and HISS's by 11%) and by up to 1.3 in ZnO, though changes over 0.2 eV within a host all had the right sign. Ten widths in GaN were within 11% on average, but their order was unreliable.", "cross_sections": "Missed badly. 30 of 44 got a value. The 16 that release under three times their relaxation energy were off by a median factor of 10, and by up to 10⁵. The other 14 were off by a median factor of about 6,000, and by up to 10¹⁰ or more, nearly all too low, as were all 7 at attractive centres.", "barriers": "Missed. The cross-sections' own had a value for only 11, which missed by 0.02 eV on average, or as much as their size. Of the 16 classical barriers on the curves, 8 were under 0.1 eV, and the rest were 0.12 to 2.3 eV. So a high barrier or a small cross-section here doesn't show that the real capture is slow."}, "known_error": "A random sample, of 69 levels of 25 defects, was repeated in HSE06 in a cell about twice as large, at one k-point. In gaps over 2 eV the levels moved by 0.3% of the gap on average, the relaxation energies by 1.5% of their mean and the barriers by 5% of theirs. In narrower gaps those were 1.3%, 7% and 27%, the last mostly in a few cases. Cross-sections typically moved under twofold, but at worst by over 10⁵ (in Ge). By the later, fuller set of those repeats, about one in nine distances between the minima, and one in seven Huang–Rhys factors, moved by 10% or more. Searching 26 crossings in all coordinates changed their barriers by about 20% of their mean, and lowered 5 by over 0.1 eV. In a small cell, VASP's HSE06 repeated 172 sums of the two relaxation energies to 0.3% of their mean in the wider gaps, and to 0.5% in the narrower. In one more it ended in another electronic state, and was 55% higher. A barrier that rests on an extended curve is rough. Searching 61 defects again, with three times the random moves, found a lower state at 7 of their 183 stable charges (4%).", "definitions": "Q is the mass-weighted distance along the straight line from the higher charge's minimum (x = 0) to the lower's (x = 1). A charge's relaxation energy is its energy at the other's structure above its own minimum. Its phonon energy is from the cell's curvature along Q about that minimum, and its Huang–Rhys factor counts the phonons in its relaxation. A barrier on the curves is the least classical energy at which the two states meet, with the carrier at its band's edge. Tunnelling or a crossing off the line can make a real activation energy far lower, and a repulsive centre's field adds to it. Marcus's is (released − λ)²/4λ, for the mean relaxation energy λ, where the two are within twofold. A capture is inverted if it releases more than the final charge's relaxation energy. Light's energies are vertical ones, between the level and that band's edge. They're given where they lie in the gap and both charges keep the carrier on the defect, and don't show that it glows. A width is at half height, for a Gaussian. It takes one vibration along the line for all those in the cell, and so is narrower than they would give wherever soft and stiff ones both take part. A cross-section is for direct capture by many phonons alone, into one final structure, and is the coefficient over √(3kT/m), with the density-of-states mass. It leaves out capture through excited or hydrogen-like states, other vibrations, Auger capture and light, so a real one can be far larger. The carrier is taken to be in its band, though many oxides trap holes by themselves. A host's atom between the sites, with an empty site beside it, has sometimes just swung aside by about 1 Å, with its bonds whole. A small v is a vacancy.", "notes_with_values_in_HSE06_unless_they_name_another_method": ["In this host HSE06 traps a hole with no defect, about 0.18 eV from its band's edge. So a defect binds one only by as much as its level is deeper than that.", "Some of these results are doubtful; see the notes after them."], "band_gap_eV": {"HSE06": 5.29, "DD-r²SCAN": 6.01, "HISS": 6.14, "r²SCAN": 4.15}, "level_above_valence_band_eV": {"HSE06": 1.7, "DD-r²SCAN": 1.82, "HISS": 2.15, "r²SCAN": 0.73}, "distance_between_the_minima_u½Å": {"HSE06": 6.96, "DD-r²SCAN": 6.93, "HISS": 6.41, "r²SCAN": 6.95}, "longest_move_of_an_atom_Å": {"HSE06": 1.4, "DD-r²SCAN": 1.38, "HISS": 1.22, "r²SCAN": 1.36}, "part_of_each_relaxation_energy_from_ions_beyond_the_cell_eV": 0.27, "states": [{"charge": 0, "net_spin_μB": 0, "structure_in_HSE06": "One Ca lies on a 7-fold site of Zr, with 7 O at 2.22 to 2.37 Å. One O lies between the sites, with 1 O at 1.44 Å, 2 Zr at 2.28 to 2.54 Å and 1 Ca at 2.30 Å. A 3-fold site of O is empty, 2.19 Å from the Ca and 1.34 Å from the O. Those two atoms are 2.30 Å apart.", "relaxation_is_a_rough_one_from_an_extended_curve_in": "HSE06 and HISS", "relaxation_energy_eV": {"HSE06": 2.91, "HISS": 3.66}, "phonon_energy_meV": {"HSE06": 66, "HISS": 86}, "Huang_Rhys_factor": {"HSE06": 43.0, "HISS": 43.0}}, {"charge": -1, "net_spin_μB": 1, "structure_in_HSE06": "One Ca lies on a 7-fold site of Zr, with 7 O at 2.21 to 2.42 Å.", "relaxation_energy_eV": {"HSE06": 3.76, "DD-r²SCAN": 4.05, "HISS": 4.17}, "phonon_energy_meV": {"HSE06": 36, "HISS": 38}, "Huang_Rhys_factor": {"HSE06": 99.0, "HISS": 100.0}}], "electron_capture": {"reaction": "Ca_Zr(0) + e⁻ → Ca_Zr(-1)", "centre": "neutral", "energy_released_eV": {"HSE06": 3.59, "DD-r²SCAN": 4.19, "HISS": 3.99, "r²SCAN": 3.42}, "barrier_rests_on_an_extended_curve_in": "HSE06 and HISS", "barrier_on_the_curves_eV": {"HSE06": 0.04, "HISS": 0.05}, "Marcus's_barrier_eV": {"HSE06": 0.01, "HISS": 0.0}, "emitted_light_eV": {"DD-r²SCAN": 0.14}, "doubts_on_the_cross_section": "In HSE06 and HISS the curves cross close to the minimum at which the coupling was taken, where a coupling that is linear in the move vanishes, so the cross-section may be off tenfold or more, mostly by being too small. The coupling was taken at a minimum beyond the stretch over which the curves follow one orbital, so it may be another orbital's.", "direct_multiphonon_cross_section_at_300_K_cm²": {"HSE06": 5.7e-16, "HISS": 3.8e-16}, "its_range_among_the_hybrids_in_decades": 0.2, "in_HSE06": {"coupling_eV_per_u½Å": 0.087, "coupling_taken_at": "Ca_Zr(0)", "Sommerfeld_factor_at_300_K": 1.0, "coefficient_at_300_K_cm³_per_s": 3.8e-09, "cross_section_cm²": {"150 K": 6.9e-16, "450 K": 5.4e-16}, "its_activation_energy_near_300_K_eV": 0.0}}, "hole_capture": {"reaction": "Ca_Zr(-1) + h⁺ → Ca_Zr(0)", "centre": "attractive", "energy_released_eV": {"HSE06": 1.7, "DD-r²SCAN": 1.82, "HISS": 2.15, "r²SCAN": 0.73}, "Marcus's_barrier_eV": {"HSE06": 0.2, "HISS": 0.2}, "absorbed_light_that_frees_the_carrier_eV": {"DD-r²SCAN": 5.87}, "doubts_on_the_cross_section": "The coupling was taken at a minimum beyond the stretch over which the curves follow one orbital, so it may be another orbital's. An attractive centre often captures much faster through its hydrogen-like states.", "direct_multiphonon_cross_section_at_300_K_cm²": {"HSE06": "under 1e-24", "HISS": "under 1e-24"}, "in_HSE06": {"coupling_eV_per_u½Å": 0.03, "coupling_taken_at": "Ca_Zr(0)", "Sommerfeld_factor_at_300_K": 13.0}}, "agreement_between_methods": {"the_level_lies": {"in the gap's lower half": "HSE06, DD-r²SCAN, HISS and r²SCAN"}, "the_lower_barrier_on_the_curves_is": {"the electron's": "HSE06 and HISS"}, "the_electron's_capture_is": {"not inverted": "HSE06 and HISS"}, "the_hole's_capture_is": {"not inverted": "HSE06 and HISS"}, "range_of_λ_among_the_hybrids_as_percent_of_its_mean": 16}, "atoms_in_HSE06": {"orbital_that_takes_the_carrier": "By Löwdin's projections at x = 0.5 and one k-point, which can make like atoms differ, it has 44% on O1 (mostly p) and 32% on O2 (mostly p), and 3% on the half of the atoms that is furthest from the defect.", "bonds_and_near_distances_that_change_most_Å_from_0_to_-1": ["O2–O1 1.442 → 2.911", "Zr3–O1 2.543 → 3.845", "Zr2–O1 3.478 → 2.219", "Zr3–O2 2.153 → 1.986", "O2–Zr4 2.185 → 2.022", "Zr1–O1 2.280 → 2.125"], "columns": "atom | place at x = 0, in Å from the defect's middle | move to x = 1, in Å | moments at x = 0 and 1, in μB | Bader charges likewise", "nearest_atoms": ["Ca1 | 0.78 1.20 -0.02 | 0.02 -0.04 -0.05 | 0.00 0.01 | 1.59 1.59", "O1 | -0.33 -0.72 -0.65 | -0.21 0.21 1.36 | 0.00 0.80 | -0.73 -0.82", "O2 | -0.28 0.14 -1.80 | 0.20 0.17 -0.24 | 0.00 0.01 | -0.76 -1.32", "Zr1 | -2.23 -1.60 0.25 | -0.07 -0.04 0.13 | 0.00 0.00 | 2.72 2.71", "O3 | -1.18 2.18 -0.39 | 0.04 0.00 -0.01 | 0.00 0.01 | -1.34 -1.32", "O4 | 1.52 2.66 1.48 | -0.01 -0.01 -0.01 | 0.00 0.00 | -1.38 -1.38", "O5 | 1.95 2.69 -1.32 | 0.02 0.03 0.00 | 0.00 0.00 | -1.38 -1.38", "Zr2 | 0.40 -1.20 2.72 | -0.06 0.03 -0.08 | 0.00 0.00 | 2.69 2.72", "O6 | 1.78 -0.08 1.67 | 0.12 0.00 0.02 | 0.00 0.00 | -1.39 -1.39", "O7 | -1.34 -2.10 2.11 | -0.09 -0.18 0.16 | 0.00 0.01 | -1.36 -1.34", "O8 | 2.38 -0.15 -1.13 | 0.04 0.01 0.01 | 0.00 0.00 | -1.39 -1.39", "Zr3 | 1.20 -1.20 -2.62 | -0.03 0.10 -0.05 | 0.00 0.00 | 2.73 2.71", "O9 | -1.05 -3.19 -0.31 | 0.09 0.20 -0.05 | 0.00 0.05 | -1.32 -1.32", "O10 | -2.93 -0.07 -1.05 | 0.04 -0.05 0.02 | 0.00 0.00 | -1.38 -1.39", "O11 | -0.84 0.37 3.23 | -0.04 -0.02 0.01 | 0.00 0.05 | -1.36 -1.32", "Zr4 | -1.88 1.57 -2.23 | 0.16 -0.09 -0.01 | 0.00 0.00 | 2.71 2.72"]}, "curves_in_HSE06": {"columns": "x | Q in u½Å | the cell's energy in eV above its own minimum, of Ca_Zr(0) | of Ca_Zr(-1). Brackets mark a point that the curve leaves out, as one charge's electrons are changing their state there or before it, and a dash one that wasn't obtained.", "points": ["-0.27 | -1.86 | 2.625 | –", "-0.21 | -1.43 | 1.430 | (5.074)", "-0.14 | -1.00 | 0.628 | (4.284)", "-0.09 | -0.61 | 0.215 | (3.856)", "0.00 | 0.00 | 0.000 | (3.487)", "0.10 | 0.70 | 0.201 | 2.915", "0.20 | 1.39 | 0.665 | 2.102", "0.30 | 2.09 | 1.229 | 1.477", "0.40 | 2.78 | 1.776 | 1.073", "0.50 | 3.48 | 2.226 | 0.819", "0.60 | 4.17 | 2.476 | 0.654", "0.70 | 4.87 | 2.546 | 0.519", "0.80 | 5.57 | 2.517 | 0.265", "0.90 | 6.26 | (2.451) | 0.070", "1.00 | 6.96 | (2.406) | 0.000", "1.14 | 7.96 | (2.535) | 0.170", "1.27 | 8.80 | (2.937) | 0.629", "1.38 | 9.64 | (3.696) | 1.426", "1.50 | 10.46 | (4.894) | 2.643"]}, "host_crystal": {"primitive_cell_Å": ["5.1534 0.0000 -0.0098", "0.0000 5.2249 0.0000", "-0.8617 0.0000 5.2606"], "supercell_matrix": [[-1, -2, -1], [1, -2, 1], [-2, 1, 1]], "nearest_image_Å": 12.5, "means_over_directions_in_r²SCAN": {"optical_permittivity": 4.86, "static_permittivity": 20.1, "mean_longitudinal_optical_phonon_meV": 87}, "masses_of_one_band_and_valley_in_HSE06": {"electron": {"density_of_states": 3.1, "harmonic_mean": 1.4}, "hole": {"density_of_states": 3.3, "harmonic_mean": 2.6}}}, "notes_on_the_results": {"notes_with_values_in_HSE06_unless_they_name_another_method": ["Ca_Zr(-1) is never the lowest charge (a negative U), by at least 0.41 eV: 0 and -2 are equal at 1.29 eV from the valence band's edge.", "In HSE06 and HISS the carrier changes its orbital on the defect between the minima. The curves keep to one orbital, so barriers beyond that change are less sure.", "In HSE06 and HISS an atom moves by over 0.6 Å, so one straight vibration describes the change only roughly.", "In DD-r²SCAN and r²SCAN the two states didn't keep one localised orbital and their own minima along the line, so there are no curves."]}, "run_times": ["HSE06 relaxation and search for lower electronic states in our DFT code, 3 runs (144 atoms): 23 to 50 s each on one H200.", "HSE06 in our DFT code: both charges' relaxations, the points of both curves, and the searches for lower electronic states (144 atoms): 255 s on one H200.", "HSE06 relaxation of the perfect supercell, and band edges in the primitive cell, in our DFT code (144 atoms): 16 s on one H200.", "HSE06 electron–phonon couplings with the band edges in our DFT code (144 atoms): 46 s on one H200.", "DD-r²SCAN in our DFT code: both charges' relaxations, the points of both curves, and the searches for lower electronic states (144 atoms): 336 s on one H200.", "DD-r²SCAN relaxation of the perfect supercell, and band edges in the primitive cell, in our DFT code (144 atoms): 24 s on one H200.", "HISS in our DFT code: both charges' relaxations, the points of both curves, and the searches for lower electronic states (144 atoms): 393 s on one H200.", "HISS relaxation of the perfect supercell, and band edges in the primitive cell, in our DFT code (144 atoms): 33 s on one H200.", "r²SCAN in our DFT code: both charges' relaxations, the points of both curves, and the searches for lower electronic states (144 atoms): 879 s on 32 vCPUs (Intel Xeon).", "r²SCAN relaxation of the perfect supercell, and band edges in the primitive cell, in our DFT code (144 atoms): 12 s on 32 vCPUs (AMD EPYC)."]}